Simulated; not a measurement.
{"formula": "CaY2ScCo", "space_group": "P4/mmm", "property": "magnetic ground state among collinear orders", "method": {"name": "r²SCAN", "program": "dft", "known_error": "On metals of V to Ni other than oxides and halides in our tests, it told rightly whether a magnet has a net moment or is an antiferromagnet in 82 of 96, made strong magnets' net moments 14% too large on average, and gave moments to 13 of 22 that have no magnetic order. Its competing phases and elements may have used any of our builds. Put on one zero, their energies agreed within 0.13 meV per atom in nine of ten, but about one magnetic run in fifty ended in another state."}, "notes": ["The moments are spins alone, and a site's is that within a sphere whose radius is about 0.4 of its atom's shortest bond.", "r²SCAN puts the magnetic metals Cr, Fe and Co too low in energy beside many of their compounds, so one that has been made can seem unstable, most of all where that element is among its competing phases.", "Plain r²SCAN's moments in the antiferromagnetic metals that we tested were about right where the measured ones are large, but 1 to 2 μB too high where those are about 2 μB or less. Plain r²SCAN also gives moments, small or large, to many metals that have no magnetic order."], "caution": "Some of these results are doubtful; see the notes after them.", "structure": {"cell": {"a": 5.389, "c": 4.925}, "sites": [["Ca", "1a", 0, 0, 0], ["Y", "2e", 0, 0.5, 0.5], ["Sc", "1c", 0.5, 0.5, 0], ["Co", "1d", 0.5, 0.5, 0.5]], "relaxed_in": "r²SCAN", "starting_structure": "a calculated one from the Alexandria database"}, "values": {"magnetic_order": "antiferromagnetic", "kind_of_order_is_decided_in_this_method": true, "net_moment_μB_per_formula_unit": 0.0, "site_moments_μB": {"Y": [0.08, -0.08, 0.0], "Sc": [0.09, -0.09], "Co": [0.59, -0.59]}, "list_of_orders": [{"order": "the ground state's order (spins opposed in none of the Co–Co pairs at 4.92 Å and half at 5.39 Å)", "energy_meV_per_magnetic_atom": -17.3}, {"order": "spins opposed in none of the Co–Co pairs at 4.92 Å and all at 5.39 Å", "energy_meV_per_magnetic_atom": -1.2}, {"order": "parallel spins on Co (0.4 μB on Co)", "energy_meV_per_magnetic_atom": 0}, {"order": "spins opposed in all of the Co–Co pairs at 4.92 Å and half at 5.39 Å (0.3 μB on Co)", "energy_meV_per_magnetic_atom": 1.4}]}, "ground_state": {"method": "r²SCAN", "program": "dft", "energy_above_hull_meV_per_atom": 147}, "notes_on_the_results": {"notes": ["By their coarse meshes of k-points, the list's energies can be several meV off.", "Spins are parallel out to 4.92 Å, and opposed in half of the Co–Co pairs at 5.39 Å and in half at 7.30 Å. The spins form alternating (100) layers, 5.4 Å apart.", "This is the lowest state found from seven collinear starts. The list's distances and energies, per Co, are from rougher runs with fewer k-points, on the structure relaxed from parallel spins. With the full k-points, and relaxed only where that promised a gain, this state lies 17.5 meV per Co below the state whose large Co spins are parallel. Relaxing this order promised next to no gain, so its structure is the one to which the parallel start relaxed. The list leaves out further states, from +3.5 up."]}}